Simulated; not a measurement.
{"formula": "Tl2HfSe3", "space_group": "P2_1/m", "property": "doping limits", "method": {"name": "r²SCAN+rVV10 supercells of the charged native defects, at one k-point, corrected for their size, and set against HSE06's band edges", "program": "VASP 6.6.1, with our DFT code for the band edges and the permittivity, and pydefect 0.10.1 for the correction", "known_error": "Where two crystals' limits differed by 0.75 eV or more, the one with the lower value had reached the higher measured carrier density in 26 of 26 p-type pairs, mostly against three oxides, and 36 of 47 n-type ones, and in wide gaps the limits can be too hopeful by 0.7 eV or more."}, "notes": ["The limits are from vacancies of Tl, Hf and Se; interstitial Tl, Hf and Se; the antisites Se on Hf, Se on Tl, Hf on Se, Hf on Tl and Tl on Se. Net charges are in brackets, with any spin. With its electrons paired, each is taken at its usual charges, or, if it has none, at growing charges of both signs, up to one that is too great for it, and beyond 4 only as far as its ions' full charges lead. Unpaired electrons are tried where one of those states has a level for them. A listed state needn't be the defect's stable one anywhere in the gap, and at a high charge may include carriers that the host traps beside it. The supercell has 48 atoms, and its images lie 11.3 Å apart. There, at one mean-value k-point, away from Γ, VASP relaxed 118 defect structures with PBEsol, and then, with r²SCAN+rVV10, each defect's best at each charge that it held. A relaxation stops, often at its first step in the second functional, once it is predicted to gain under 4 meV more in the first or 8 meV in the second, and that gain is counted. One that runs out of steps may have up to 50 meV left. The size correction (after Kumagai and Oba) uses a static permittivity of 21 to 29 by axis.", "A limit is the Fermi level at which the first of these native defects costs nothing, and says nothing of whether a dopant dissolves or is shallow.", "The remaining notes are on the crystal's structure and ground state.", "Without spin–orbit coupling, a narrow gap in r²SCAN+rVV10 of a compound of Sb, Te, Hg or Tl can be too wide as well as too narrow.", "With spin–orbit coupling a gap in r²SCAN+rVV10 is usually too narrow, so it needn't be nearer the real one than the gap without."], "values": {"host_band_gap_eV": 1.02, "p_type_limit_above_valence_band_eV": null, "n_type_limit_below_conduction_band_eV": 0.06, "growth_for_these_limits": "the best for each doping"}, "structure": {"cell": {"a": 8.146, "b": 3.882, "c": 10.623, "beta": 97.39}, "sites": [["Tl", "2e", 0.0639, 0.25, 0.1587], ["Tl", "2e", 0.7504, 0.25, 0.5038], ["Hf", "2e", 0.4101, 0.25, 0.8345], ["Se", "2e", 0.1307, 0.25, 0.69], ["Se", "2e", 0.4526, 0.25, 0.2891], ["Se", "2e", 0.6913, 0.25, 0.0139]], "relaxed_in": "r²SCAN+rVV10", "starting_structure": "a measured one from the Crystallography Open Database"}, "ground_state": {"method": "r²SCAN+rVV10", "program": "our DFT code", "energy_above_hull_meV_per_atom": 0, "magnetic_order": "none"}, "notes_on_the_results": {"notes": ["Aligned by the mean electrostatic potential, HSE06's valence-band top lies 0.08 eV below r²SCAN+rVV10's, and its conduction-band bottom 0.20 eV above r²SCAN+rVV10's, whose gap is 0.75 eV with the supercell's settings. These values leave out spin–orbit coupling, which narrows the ground state's gap by 0.13 eV. The chemical potentials are bounded by the crystal's competing phases, calculated in our DFT code with r²SCAN+rVV10 at 0 K. Any lower form of its own formula is ignored.", "p-type limit: not settled, since the whole cell rearranged around one form of Hf on Tl (3+), which might pin first. The structures that did settle put it at −0.83 eV or more, counted from the valence-band top into the gap. Only with the Fermi level at that value would Se on Tl (+) and Tl on Se (3+) cost nothing. This is with chemical potentials, counted from the elements at 0 K, of −0.66 eV for Tl, −4.59 eV for Hf and −0.09 eV for Se, in equilibrium with solid Tl₄HfSe₄ from the Materials Project.", "In that growth, with the Fermi level at the valence-band top, the formation energies, in the order in which the donors would pin it, are 0.83 eV for Se on Tl (+), 2.49 eV for Tl on Se (3+), 1.79 eV for the Se vacancy (2+), 4.57 eV for interstitial Hf (4+), 3.72 eV for Hf on Tl (3+), 2.71 eV for Tl on Se (2+, spin 1/2), 9.04 eV for Hf on Se (6+), 1.55 eV for interstitial Tl (+), 4.68 eV for interstitial Hf (3+, spin 1/2), 8.22 eV for Hf on Se (5+, spin 1/2), 7.73 eV for Hf on Se (4+, spin 1), 4.29 eV for Hf on Tl (2+, spin 1/2), 7.70 eV for Hf on Se (3+, spin 1/2), 3.21 eV for Tl on Se (+, spin 1), 7.96 eV for Hf on Se (2+) and 8.46 eV for Hf on Se (+, spin 1/2). Where a defect costs more at a greater charge, by these energies it never takes that charge with the Fermi level in the gap. For a lower form of Hf on Se (6+) there is only a rough estimate from PBEsol, by which it would pin the Fermi level later. Se on Tl (+) has 2 Se at 2.38 Å, where Tl had 6 Se at 3.09 to 3.47 Å (of which 4 Se are now 3.58 to 4.48 Å away), and lies 1.3 Å off the site.", "n-type limit: 0.06 eV, counted from the conduction-band bottom into the gap. With the Fermi level there, the Tl vacancy (−) costs nothing. By HSE06's edges that is too near the edge to tell whether n-type doping is hindered. This is in the growth that favours n-type doping most, with chemical potentials, counted from the elements at 0 K, of 0.00 eV for Tl, −1.94 eV for Hf and −1.41 eV for Se, in equilibrium with elemental Tl and solid Tl₄HfSe₄ from the Materials Project.", "In that growth, with the Fermi level at the conduction-band bottom, the formation energies, in the order in which the acceptors would pin it, are −0.06 eV for the Tl vacancy (−), 0.22 eV for the Hf vacancy (4−), 3.51 eV for Se on Hf (6−), 2.35 eV for Se on Hf (4−), 3.18 eV for Se on Hf (5−, spin 1/2), 1.92 eV for Tl on Se (3−), 2.92 eV for Se on Hf (3−, spin 1/2), 2.00 eV for interstitial Se (2−), 2.22 eV for Tl on Se (2−, spin 1/2), 7.14 eV for Hf on Se (5−, spin 1/2), 6.48 eV for Hf on Se (4−, spin 1), 3.31 eV for Se on Hf (2−), 1.84 eV for Tl on Se (−), 6.11 eV for Hf on Se (3−, spin 3/2), 2.54 eV for interstitial Se (−, spin 1/2), 6.24 eV for Hf on Se (2−) and 5.54 eV for Hf on Se (−, spin 3/2). Where a defect costs more at a greater charge, by these energies it never takes that charge with the Fermi level in the gap. For a lower form of Se on Hf (6−) there is only a rough estimate from PBEsol, by which it would pin the Fermi level later. Around the Tl vacancy (−), its 6 nearest Se (at first 3.09 to 3.47 Å away) move about 0.05 Å inwards.", "Interstitial Tl (3+), interstitial Tl (2+), Se on Hf (2+), Se on Hf (+), Se on Tl (3+) and Se on Tl (2+) are left out, since each doesn't hold that charge here, and takes electrons from the valence band or from distant atoms. The Se vacancy (2−) and the Se vacancy (−) are left out, since each doesn't hold that charge here, and gives electrons to the conduction band or to distant atoms. Whether a defect holds a charge was tested only in PBEsol or r²SCAN, so a state that is left out might be held with the Fermi level between r²SCAN's band edge and HSE06's. The n-type limit lies beyond r²SCAN's own band edge, so such a state could pin the Fermi level sooner. A hole or an electron in a wide orbital that is made of a band's own states is taken to move with that band's edge from r²SCAN to HSE06. The formation energies above include that change, which is 0.80 eV for Hf on Se (2−), 0.60 eV for Hf on Se (4−, spin 1), 0.20 eV for Hf on Se (−, spin 3/2), 0.60 eV for Hf on Se (3−, spin 3/2), 0.80 eV for Hf on Se (5−, spin 1/2) and 0.20 eV for Tl on Se (2−, spin 1/2)."]}, "run_times": {"this_property": ["Our DFT code, r²SCAN single point, 2 runs (12 atoms): 16 s (30 k-points) and 35 s (120 k-points) on 4 vCPUs (AMD EPYC).", "Our DFT code, r²SCAN single point with band energies (12 atoms, 72 k-points, bands at 137 k-points): 18 s on 16 vCPUs (AMD EPYC).", "Our DFT code, r²SCAN single point with band energies (12 atoms, 72 k-points, bands at 28 k-points): 30 s on 4 vCPUs (AMD EPYC).", "Our DFT code, HSE06 single point with band energies (12 atoms, 48 k-points, bands at 1 k-point): 3.3 min on 16 vCPUs (AMD EPYC).", "Our DFT code, r²SCAN single point with band energies (12 atoms, 70 k-points, bands at 4 k-points): 19 s on 4 vCPUs (AMD EPYC).", "Our DFT code, r²SCAN DFPT Γ-point phonons, permittivity and Born charges with their ground state (12 atoms, 72 k-points, 270-point k-mesh for the density and further k-points of its own for the field's response): 11 s on one H100 GPU.", "pydefect, finite-size charge corrections, 160 runs: 2 to 3 s each on 4 vCPUs, summing to 5.7 min.", "Its runs, timed or not, include those on the perfect crystal, and any on an element, but not those behind its hull of competing phases."]}}